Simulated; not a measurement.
{"formula": "Sc4Rh2PtAu", "space_group": "R-3m", "property": "Mössbauer parameters", "of": {"nucleus": "197Au"}, "method": {"name": "r²SCAN", "program": "dft", "known_error": "Those of linear gold(I) were 11 to 38% too small, and those of square-planar gold(III) up to 1.9 mm/s off, most of all where the measured one is near zero."}, "notes": ["Spin–orbit coupling is left out, which can move the gradients at and beside Pt and Au. In our tests it moved some heavy elements' by next to nothing, and Bi's in Bi₂Se₃ by over half.", "The line was fitted to shifts from −1.47 to +2.45 mm/s, so one outside that range may be further off."], "structure": {"cell": {"a": 4.629, "c": 22.739}, "sites": [["Sc", "6c", 0, 0, 0.1228], ["Sc", "6c", 0, 0, 0.3733], ["Rh", "6c", 0, 0, 0.2509], ["Pt", "3a", 0, 0, 0], ["Au", "3b", 0, 0, 0.5]], "relaxed_in": "r²SCAN", "starting_structure": "a calculated one from the Alexandria database"}, "values": {"sites": {"Au": {"isomer_shift_mm_per_s": null, "quadrupole_splitting_mm_per_s": -0.16, "Vzz_1e21_V_per_m2": -1.54, "asymmetry": 0, "Vzz_axis": "along c (towards a neighbouring Sc)"}}}, "ground_state": {"method": "r²SCAN", "program": "dft", "energy_above_hull_meV_per_atom": 44, "magnetic_order": "none"}, "notes_on_the_results": {"notes": ["The parameters are for atoms at rest. Velocities are for the γ ray of 77.3 keV. The splitting has the sign of eQVzz, for the ground level's tabulated quadrupole moment Q of +547 mb (Stone, IAEA, INDC(NDS)-0833, 2021).", "At Au the isomer shift comes out as +5.87 mm/s.", "By Löwdin's projections in the DFT code, Au's d orbitals hold 9.58 electrons, and dxy + dx²−y² − (dxz + dyz)/2 − dz² is 0.00, with z along the axis of Vzz. These counts move charge from anions to cations, so they compare only between sites with like neighbours, and to about 0.03 electron. A positive imbalance makes Vzz more positive, but uneven p orbitals, which aren't counted, often outweigh it.", "The isomer shift is against a source in Pt, from the density at the nucleus by a straight line that is fitted to the measured shifts of 12 sites. It misses those by nearly a fifth of their range, so the shift isn't given as a value."]}, "run_times": {"this_property": ["r²SCAN single point with electric field gradients (8 atoms, 2,916 k-points): 2.3 min on 4 vCPUs (Intel Xeon).", "r²SCAN single point with electric field gradients on a coarser k-mesh as a check (8 atoms, 1,372 k-points): 32 s on 4 vCPUs (Intel Xeon).", "r²SCAN single point (8 atoms, 784 k-points): 21 s on 4 vCPUs (AMD EPYC).", "Together these used 13 vCPU-minutes."]}}